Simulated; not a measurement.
{"property": "capture of carriers at a defect's level", "host": "diamond", "formula": "C", "space_group": "Fd-3m", "defect": "N on a site of C next to O on a site of C", "symbol": "N_C–O_C", "level": "(+1/0)", "series": ["Capture at the levels of N_C–O_C in diamond", "Capture at the (+1/0) level of N_C in diamond, alone and with a neighbouring defect", "Capture at the (+1/0) level of O_C in diamond, alone and with a neighbouring defect"], "method": "Every value is calculated by DFT, and not measured, in our plane-wave PAW DFT code. Each is under its method's name: the screened hybrid HSE06; DD-r²SCAN, which is r²SCAN with a share of 1/ε∞ = 0.173 of unscreened exact exchange; the middle-range hybrid HISS; or plain r²SCAN, whose gap is too narrow. The cell has 216 sites, on r²SCAN's lattice, with a shifted 2×2×2 k-mesh and smooth cutoffs centred on 510 eV (HSE06 and HISS) and 540 eV (DD-r²SCAN and r²SCAN). Each charge's start came from a search of many sites, shapes and spins in r²SCAN and HSE06, on an earlier build. HSE06 relaxed those starts. To find two states that a downhill path joins, one charge's structure is then given the other charge and relaxed. Each method relaxed both states at those spins, and followed each along the line through the minima, with closed shells kept unpolarised. Lower electronic states were searched for at both minima's structures, and not at the other points. The points take a looser SCF tolerance than the default, which moved a test's energy by under 0.2 meV. Where the carrier leaves its orbital on the defect, the difference of the two curves is extended as a straight line. Levels have Kumagai and Oba's correction (Phys. Rev. B 89, 195205), and count from that method's own band edges. Cross-sections follow Alkauskas, Yan and Van de Walle (Phys. Rev. B 90, 075202), on each method's anharmonic curves. All take HSE06's electron–phonon coupling with the bands within 26 meV of the edge, uncorrected for the cell's charge, and a point charge's Sommerfeld factor at HSE06's harmonic mean mass. That analysis is by our own code. There is no spin–orbit coupling, dispersion term, vibrational entropy or narrowing of the gap by vibrations.", "lab_check": {"result": "This kind missed most of the marks that were set before it was compared with measurements. Only its levels passed. The figures are HSE06's, mostly for Si, Ge and GaN, and no gate oxide or silicon nitride was checked.", "levels": "Passed in HSE06 and DD-r²SCAN, and missed in the other two. 55 of 57 were found, and missed by 0.13 eV on average (10% of the gap), and by up to 0.67. DD-r²SCAN's missed by 0.13, HISS's by 0.18 and r²SCAN's by 0.28. Differences within a host missed by 0.14 eV, which is 90% of their mean size, though those over 0.2 eV had the right sign in 93% of pairs. The only three in oxides (Ga₂O₃ and ZnO) were all about 0.4 eV too shallow (34 to 71% of their depth). HSE06's gaps of GaN and AlN are 8% too narrow, and the other hybrids' 5 to 16% too wide. Oxides' gaps may be further off.", "relaxation_energies": "Missed. 20 were too large by 0.17 eV on average (53% of the measured mean), as an offset and not a factor, and the other hybrids' were larger still. In GaN about 0.07 eV of that comes from how the measured ones are defined. Changes within a host were good to 28%, and those over 0.1 eV had the right sign in 96% of pairs. Ten phonon energies were 37% too low, largely as they leave out the ions beyond the cell.", "light": "Missed. All 16 energies were too low, by 0.45 eV on average (17%; DD-r²SCAN's missed by 12% and HISS's by 11%) and by up to 1.3 in ZnO, though changes over 0.2 eV within a host all had the right sign. Ten widths in GaN were within 11% on average, but their order was unreliable.", "cross_sections": "Missed badly. 30 of 44 got a value. The 16 that release under three times their relaxation energy were off by a median factor of 10, and by up to 10⁵. The other 14 were off by a median factor of about 6,000, and by up to 10¹⁰ or more, nearly all too low, as were all 7 at attractive centres.", "barriers": "Missed. The cross-sections' own had a value for only 11, which missed by 0.02 eV on average, or as much as their size. Of the 16 classical barriers on the curves, 8 were under 0.1 eV, and the rest were 0.12 to 2.3 eV. So a high barrier or a small cross-section here doesn't show that the real capture is slow."}, "known_error": "A random sample, of 69 levels of 25 defects, was repeated in HSE06 in a cell about twice as large, at one k-point. In gaps over 2 eV the levels moved by 0.3% of the gap on average, the relaxation energies by 1.5% of their mean and the barriers by 5% of theirs. In narrower gaps those were 1.3%, 7% and 27%, the last mostly in a few cases. Cross-sections typically moved under twofold, but at worst by over 10⁵ (in Ge). By the later, fuller set of those repeats, about one in nine distances between the minima, and one in seven Huang–Rhys factors, moved by 10% or more. Searching 26 crossings in all coordinates changed their barriers by about 20% of their mean, and lowered 5 by over 0.1 eV. In a small cell, VASP's HSE06 repeated 172 sums of the two relaxation energies to 0.3% of their mean in the wider gaps, and to 0.5% in the narrower. In one more it ended in another electronic state, and was 55% higher. A barrier that rests on an extended curve is rough. Searching 61 defects again, with three times the random moves, found a lower state at 7 of their 183 stable charges (4%).", "definitions": "Q is the mass-weighted distance along the straight line from the higher charge's minimum (x = 0) to the lower's (x = 1). A charge's relaxation energy is its energy at the other's structure above its own minimum. Its phonon energy is from the cell's curvature along Q about that minimum, and its Huang–Rhys factor counts the phonons in its relaxation. A barrier on the curves is the least classical energy at which the two states meet, with the carrier at its band's edge. Tunnelling or a crossing off the line can make a real activation energy far lower, and a repulsive centre's field adds to it. Marcus's is (released − λ)²/4λ, for the mean relaxation energy λ, where the two are within twofold. A capture is inverted if it releases more than the final charge's relaxation energy. Light's energies are vertical ones, between the level and that band's edge. They're given where they lie in the gap and both charges keep the carrier on the defect, and don't show that it glows. A width is at half height, for a Gaussian. It takes one vibration along the line for all those in the cell, and so is narrower than they would give wherever soft and stiff ones both take part. A cross-section is for direct capture by many phonons alone, into one final structure, and is the coefficient over √(3kT/m), with the density-of-states mass. It leaves out capture through excited or hydrogen-like states, other vibrations, Auger capture and light, so a real one can be far larger. The carrier is taken to be in its band, though many oxides trap holes by themselves. A host's atom between the sites, with an empty site beside it, has sometimes just swung aside by about 1 Å, with its bonds whole. A small v is a vacancy.", "notes_with_values_in_HSE06_unless_they_name_another_method": ["Some of these results are doubtful; see the notes after them."], "band_gap_eV": {"HSE06": 5.3, "DD-r²SCAN": 5.59, "HISS": 6.02, "r²SCAN": 4.36}, "level_above_valence_band_eV": {"HSE06": 2.43, "DD-r²SCAN": 2.4, "HISS": 2.73, "r²SCAN": 1.81}, "distance_between_the_minima_u½Å": {"HSE06": 1.57, "DD-r²SCAN": 1.58, "HISS": 1.63, "r²SCAN": 1.52}, "longest_move_of_an_atom_Å": {"HSE06": 0.27, "DD-r²SCAN": 0.28, "HISS": 0.29, "r²SCAN": 0.27}, "states": [{"charge": 1, "net_spin_μB": 0, "structure_in_HSE06": "One O lies 0.35 Å from a 4-fold site of C, with 3 C at 1.50 Å. One N lies on a 4-fold site of C, with 3 C at 1.45 Å. Those two atoms are 2.17 Å apart.", "relaxation_energy_eV": {"HSE06": 1.04, "DD-r²SCAN": 1.03, "HISS": 1.18, "r²SCAN": 0.9}, "phonon_energy_meV": {"HSE06": 89, "DD-r²SCAN": 87, "HISS": 93, "r²SCAN": 83}, "Huang_Rhys_factor": {"HSE06": 12.0, "DD-r²SCAN": 12.0, "HISS": 13.0, "r²SCAN": 11.0}}, {"charge": 0, "net_spin_μB": 1, "structure_in_HSE06": "One O lies 0.40 Å from a 4-fold site of C, with 2 C at 1.39 Å. One N lies 0.30 Å from a 4-fold site of C, with 3 C at 1.44 to 1.46 Å. Those two atoms are 2.15 Å apart.", "relaxation_energy_eV": {"HSE06": 1.32, "DD-r²SCAN": 1.41, "HISS": 1.73, "r²SCAN": 1.14}, "phonon_energy_meV": {"HSE06": 79, "DD-r²SCAN": 81, "HISS": 82, "r²SCAN": 79}, "Huang_Rhys_factor": {"HSE06": 17.0, "DD-r²SCAN": 18.0, "HISS": 21.0, "r²SCAN": 14.0}}], "electron_capture": {"reaction": "N_C–O_C(+1) + e⁻ → N_C–O_C(0)", "centre": "attractive", "energy_released_eV": {"HSE06": 2.86, "DD-r²SCAN": 3.18, "HISS": 3.29, "r²SCAN": 2.55}, "barrier_on_the_curves_eV": {"HSE06": "not found, as the level stops moving", "DD-r²SCAN": "not found, as the level stops moving", "HISS": "not found, as the level stops moving", "r²SCAN": "not found, as the level stops moving"}, "Marcus's_barrier_eV": {"HSE06": 0.6, "DD-r²SCAN": 0.78, "HISS": 0.58, "r²SCAN": 0.58}, "emitted_light_eV": {"HSE06": 1.54, "DD-r²SCAN": 1.77, "HISS": 1.56, "r²SCAN": 1.41}, "absorbed_light_that_frees_the_carrier_eV": {"HSE06": 3.91, "DD-r²SCAN": 4.22, "HISS": 4.47, "r²SCAN": 3.44}, "no_cross_section": "The curves give none."}, "hole_capture": {"reaction": "N_C–O_C(0) + h⁺ → N_C–O_C(+1)", "centre": "neutral", "energy_released_eV": {"HSE06": 2.43, "DD-r²SCAN": 2.4, "HISS": 2.73, "r²SCAN": 1.81}, "barrier_on_the_curves_eV": {"HSE06": "not found, as the level stops moving", "DD-r²SCAN": "not found, as the level stops moving", "HISS": "not found, as the level stops moving", "r²SCAN": "not found, as the level stops moving"}, "Marcus's_barrier_eV": {"HSE06": 0.33, "DD-r²SCAN": 0.29, "HISS": 0.28, "r²SCAN": 0.16}, "emitted_light_eV": {"HSE06": 1.39, "DD-r²SCAN": 1.37, "HISS": 1.55, "r²SCAN": 0.92}, "its_width_at_0_K_eV": {"HSE06": 0.39, "DD-r²SCAN": 0.39, "HISS": 0.41, "r²SCAN": 0.36}, "absorbed_light_that_frees_the_carrier_eV": {"HSE06": 3.75, "DD-r²SCAN": 3.82, "HISS": 4.46, "r²SCAN": 2.95}, "no_cross_section": "The curves give none."}, "agreement_between_methods": {"the_level_lies": {"in the gap's lower half": "HSE06, DD-r²SCAN, HISS and r²SCAN"}, "the_electron's_capture_is": {"inverted": "HSE06, DD-r²SCAN, HISS and r²SCAN"}, "the_hole's_capture_is": {"inverted": "HSE06, DD-r²SCAN, HISS and r²SCAN"}, "range_of_λ_among_the_hybrids_as_percent_of_its_mean": 21}, "atoms_in_HSE06": {"orbital_that_takes_the_carrier": "By Löwdin's projections at x = 0.5 and one k-point, which can make like atoms differ, it has 52% on C5 (mostly p) and 17% on O1 (mostly p), and 5% on the half of the atoms that is furthest from the defect.", "bonds_and_near_distances_that_change_most_Å_from_+1_to_0": ["C5–O1 1.504 → 2.009", "C6–O1 1.504 → 1.389", "C4–O1 1.504 → 1.389", "C5–C8 1.539 → 1.472", "C5–C7 1.539 → 1.472", "C4–C9 1.539 → 1.576"], "columns": "atom | place at x = 0, in Å from the defect's middle | move to x = 1, in Å | moments at x = 0 and 1, in μB", "nearest_atoms": ["O1 | 0.63 0.63 0.63 | 0.18 -0.14 -0.14 | 0.00 0.11", "N1 | -0.63 -0.63 -0.63 | -0.03 0.00 0.00 | 0.00 0.01", "C1 | -1.38 0.36 -1.38 | 0.00 0.01 0.01 | 0.00 0.00", "C2 | 0.36 -1.38 -1.38 | 0.00 0.01 0.01 | 0.00 0.00", "C3 | -1.38 -1.38 0.36 | 0.00 0.01 0.01 | 0.00 0.00", "C4 | 1.37 -0.44 1.37 | 0.06 0.00 -0.06 | 0.00 0.01", "C5 | -0.44 1.37 1.37 | -0.19 0.10 0.10 | 0.00 0.51", "C6 | 1.37 1.37 -0.44 | 0.06 -0.06 0.00 | 0.00 0.01", "C7 | -1.33 2.19 0.42 | -0.04 0.02 0.02 | 0.00 0.04", "C8 | -1.33 0.42 2.19 | -0.04 0.02 0.02 | 0.00 0.04", "C9 | 0.42 -1.33 2.19 | 0.01 0.02 -0.03 | 0.00 0.00"]}, "curves_in_HSE06": {"columns": "x | Q in u½Å | the cell's energy in eV above its own minimum, of N_C–O_C(+1) | of N_C–O_C(0). Brackets mark a point that the curve leaves out, as one charge's electrons are changing their state there or before it, and a dash one that wasn't obtained.", "points": ["-0.72 | -1.13 | 2.675 | (3.585)", "-0.58 | -0.91 | 1.461 | (2.522)", "-0.42 | -0.66 | 0.638 | (1.845)", "-0.30 | -0.47 | 0.279 | (1.574)", "0.00 | 0.00 | 0.000 | (1.321)", "0.25 | 0.39 | 0.110 | 0.991", "0.50 | 0.79 | 0.355 | 0.481", "0.75 | 1.18 | 0.670 | 0.120", "1.00 | 1.57 | 1.042 | 0.000", "1.27 | 2.00 | 1.519 | 0.130", "1.58 | 2.49 | 2.207 | 0.584", "1.91 | 3.01 | 3.133 | 1.384", "2.27 | 3.58 | 4.396 | 2.585"]}, "host_crystal": {"primitive_cell_Å": ["0.0000 1.7799 -1.7799", "-1.7799 -1.7799 0.0000", "0.0000 1.7799 1.7799"], "supercell_matrix": [[-3, 0, 3], [-3, 0, -3], [-3, -6, -3]], "nearest_image_Å": 10.7, "means_over_directions_in_r²SCAN": {"optical_permittivity": 5.78, "static_permittivity": 5.78}, "masses_of_one_band_and_valley_in_HSE06": {"electron": {"density_of_states": 0.48, "harmonic_mean": 0.37}, "hole": {"density_of_states": 0.61, "harmonic_mean": 0.33}}}, "notes_on_the_results": {"notes_with_values_in_HSE06_unless_they_name_another_method": ["In HSE06, DD-r²SCAN, HISS and r²SCAN the level stops moving along the line before it reaches the conduction band. An excited state, which an extended curve may follow, or other motions could still take it there, so this doesn't show that electrons are captured slowly.", "In HSE06, DD-r²SCAN, HISS and r²SCAN the level stops moving along the line before it reaches the valence band. An excited state, which an extended curve may follow, or other motions could still take it there, so this doesn't show that holes are captured slowly.", "In HSE06, DD-r²SCAN, HISS and r²SCAN the carrier changes its orbital on the defect between the minima. The curves keep to one orbital, so barriers beyond that change are less sure."]}, "run_times": ["HSE06 relaxation and search for lower electronic states in our DFT code, 3 runs (216 atoms): 28 to 31 s each on one H100.", "HSE06 in our DFT code: both charges' relaxations, the points of both curves, and the searches for lower electronic states (216 atoms): 249 s on one H100.", "HSE06 relaxation of the perfect supercell, and band edges in the primitive cell, in our DFT code (216 atoms): 13 s on one H100.", "HSE06 electron–phonon couplings with the band edges in our DFT code (216 atoms): 155 s on one H100.", "DD-r²SCAN in our DFT code: both charges' relaxations, the points of both curves, and the searches for lower electronic states (216 atoms): 298 s on one H100.", "DD-r²SCAN relaxation of the perfect supercell, and band edges in the primitive cell, in our DFT code (216 atoms): 15 s on one H100.", "HISS in our DFT code: both charges' relaxations, the points of both curves, and the searches for lower electronic states (216 atoms): 351 s on one H100.", "HISS relaxation of the perfect supercell, and band edges in the primitive cell, in our DFT code (216 atoms): 24 s on one H100.", "r²SCAN in our DFT code: both charges' relaxations, the points of both curves, and the searches for lower electronic states (216 atoms): 1,410 s on 32 vCPUs (Intel Xeon 6975P-C).", "r²SCAN relaxation of the perfect supercell, and band edges in the primitive cell, in our DFT code (216 atoms): 38 s on 32 vCPUs (Intel Xeon)."]}